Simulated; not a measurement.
{"formula": "HfZrAu2Ga2", "space_group": "P-6m2", "property": "orbital make-up of the electronic states", "method": {"name": "r²SCAN, with Löwdin's projections of the states", "program": "our DFT code", "known_error": "In our tests on 61 crystals, our DFT code and VASP agreed within 0.05 eV on a centre and 1 point on a share nine times in ten, but another choice of orbitals often changes a share by 10 to 60% of itself, and typically moves a centre by 0.1 eV, or by 0.3 for an early metal's d and 0.7 for a metal's p."}, "notes": ["Our DFT code projects the states on free atoms' orbitals, made orthogonal by Löwdin's method, and our own script averages over energy, so counts and shares are approximate.", "A shell's centre is the mean energy of the middle 80% of its filled states, over all its element's atoms, and its marks are the means around their 10% and 90% points. Its count includes its share of the bonds, so a formally empty shell has one too.", "Energies are from the Fermi level, and states are counted down to −12 eV, or −17 for Hf 5d, Zr 4d, Ga 4s and Ga 4p. A shell may have gaps between its marks, so its centre is a mean and needn't be a level. Weight in a distant band can pull a mark far out, and the centre too.", "Densities of states are of both spins, and are converged to about 5%, except beside narrow peaks and in dips. Those at the Fermi level are averaged over about 0.1 eV, so beside a steep edge they take in its tail.", "The rest of the states lies in shells that aren't named, such as most elements' outer s, or in no orbital, as between the atoms. Most metals' empty p shells aren't projected on, so their neighbours' counts and shares take in part of that weight.", "These states are calculated without spin–orbit coupling, which would split Au 5d and Hf 5d."], "caution": "The crystal's structure or ground state is in some doubt; see the notes after the results.", "values": {"filled_shells": {"Hf 5d": {"electrons_per_atom": 3.0, "centre_eV": -2.65, "lower_mark_eV": -7.1, "upper_mark_eV": -0.6}, "Zr 4d": {"electrons_per_atom": 3.1, "centre_eV": -2.55, "lower_mark_eV": -6.7, "upper_mark_eV": -0.5}, "Au 5d": {"electrons_per_atom": 9.4, "centre_eV": -5.67, "lower_mark_eV": -6.6, "upper_mark_eV": -4.0}, "Ga 4s": {"electrons_per_atom": 1.2, "centre_eV": -7.31, "lower_mark_eV": -9.6, "upper_mark_eV": -2.8}, "Ga 4p": {"electrons_per_atom": 2.6, "centre_eV": -3.39, "lower_mark_eV": -7.1, "upper_mark_eV": -1.0}}, "states_at_the_fermi_level_per_eV_per_atom": 0.3, "mean_states_per_eV_per_atom_in_ranges_from_the_fermi_level": {"−1.5 to 0 eV": 0.51, "−0.3 to 0 eV": 0.15, "0 to 0.3 eV": 0.38, "0 to 1.5 eV": 0.5}, "shares_at_the_fermi_level_percent": {"Zr 4d": 40, "Hf 5d": 35, "Ga 4p": 11, "Au 5d": 9, "Ga 4s": 1, "the rest": 3}, "states_at_the_fermi_level_per_eV_per_atom_of_its_element": {"Hf 5d": 0.64, "Zr 4d": 0.73, "Au 5d": 0.083, "Ga 4s": 0.007, "Ga 4p": 0.1}}, "structure": {"cell": {"a": 4.347, "c": 6.703}, "sites": [["Hf", "1a", 0, 0, 0], ["Zr", "1b", 0, 0, 0.5], ["Au", "2h", "1/3", "2/3", 0.2846], ["Ga", "2i", "2/3", "1/3", 0.2091]], "relaxed_in": "r²SCAN", "starting_structure": "a calculated one from the Open Quantum Materials Database"}, "ground_state": {"method": "r²SCAN", "program": "our DFT code", "energy_above_hull_meV_per_atom": 24, "magnetic_order": "none"}, "notes_on_the_results": {"notes": ["Within 1.5 eV of the Fermi level the density of states, per eV and atom and averaged over about 0.1 eV, is highest (0.97) at −1.40 eV. It stays above half of that from −1.68 to −1.12 eV, which reaches beyond those 1.5 eV. Within 1.5 eV of the Fermi level it is lowest (0.11) at −0.15 eV.", "The remaining notes are on the crystal's structure and ground state.", "The crystal lies 24 meV per atom above another structure of this formula, one from OQMD in space group P-6m2 too but with its atoms arranged differently."]}, "run_times": {"this_property": ["Our DFT code, r²SCAN single point with density of states (6 atoms, 600 k-points, 3,240-point k-mesh for the density of states): 70 s on 4 vCPUs (AMD EPYC)."]}}